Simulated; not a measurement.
{"formula": "Fr2AgGaCl6", "space_group": "Fm-3m", "property": "spin–orbit splittings at the band edges", "method": {"name": "r²SCAN with spin–orbit coupling", "program": "dft", "known_error": "In our tests on 11 semiconductors with no atom heavier than tellurium, r²SCAN's split-off energies were typically 5% under the measured ones (in Carrier and Wei, arXiv:cond-mat/0403409), while its gaps are usually too narrow, and its spin splittings have had only one test against measurement (Sakano et al., arXiv:1205.3005)."}, "notes": ["The bands, and so the gap, were made self-consistent with spin–orbit coupling, with no atom moved.", "The crystal has an inversion, which with time reversal keeps every level twofold, so no band's spins are split.", "The remaining notes are on the crystal's structure and ground state.", "Nearly all the compounds of Fr from which the hull is built are copies of like elements' compounds, so a missing competing phase is likelier than usual.", "r²SCAN+rVV10 puts Cu's and Ag's filled d levels too high, so such a compound's gap is typically 1 to 2 eV too narrow, and can close."], "structure": {"cell": {"a": 10.258}, "sites": [["Fr", "8c", 0.25, 0.25, 0.25], ["Ag", "4a", 0, 0, 0], ["Ga", "4b", 0.5, 0.5, 0.5], ["Cl", "24e", 0.2665, 0, 0]], "relaxed_in": "r²SCAN+rVV10", "starting_structure": "a guess, made by putting other elements into another crystal's structure, with its cell estimated from like compounds, by learned potentials and a fit to DFT's volumes"}, "values": {"r²SCAN_gap_without_the_coupling_eV": 1.5, "r²SCAN_gap_with_the_coupling_eV": 1.48, "valence_top_at": "Γ", "conduction_bottom_at": "Γ", "valence_spin_splitting_meV": 0, "valence_spin_splitting_coefficient_α_eV_Å": 0, "conduction_spin_splitting_meV": 0, "conduction_spin_splitting_coefficient_α_eV_Å": 0}, "ground_state": {"method": "r²SCAN+rVV10", "program": "dft", "energy_above_hull_meV_per_atom": 18, "magnetic_order": "none"}, "notes_on_the_results": {"notes": ["Without the coupling, neither edge is a threefold level that lies clear of the other bands, so no split-off energy is given."]}, "run_times": {"this_property": ["r²SCAN single point, 2 runs (10 atoms): 12 s (4×4×4 k-mesh) and 15 s (5×5×5 k-mesh) on 4 vCPUs (Intel Xeon).", "r²SCAN single point with band energies, 2 runs (10 atoms, 4×4×4 k-mesh): 9 s (bands at 2 k-points) and 17 s (bands at 20 k-points) on 4 vCPUs (Intel Xeon).", "r²SCAN+SOC single point with band energies (10 atoms, 4×4×4 k-mesh, with a search for the band edges over many further k-points): 62 s on 16 vCPUs (Intel Xeon).", "Together these used 20 vCPU-minutes."]}}